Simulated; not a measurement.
{"formula": "Y3N2S", "space_group": "P-3m1", "property": "orbital make-up of the electronic states", "method": {"name": "r²SCAN, with Löwdin's projections of the states", "program": "our DFT code", "known_error": "In our tests on 61 crystals, our DFT code and VASP agreed within 0.05 eV on a centre and 1 point on a share nine times in ten, but another choice of orbitals often changes a share by 10 to 60% of itself, and typically moves a centre by 0.1 eV, or by 0.3 for an early metal's d and 0.7 for a metal's p."}, "notes": ["Our DFT code projects the states on free atoms' orbitals, made orthogonal by Löwdin's method, and our own script averages over energy, so counts and shares are approximate.", "A shell's centre is the mean energy of the middle 80% of its filled states, over all its element's atoms, and its marks are the means around their 10% and 90% points. Its count includes its share of the bonds, so a formally empty shell has one too.", "What a shell has below the lowest energy that is counted, as in the 2s bands of N, O and F, is left out, so its count can be short.", "Energies are from the Fermi level, and states are counted down to −12 eV. A shell may have gaps between its marks, so its centre is a mean and needn't be a level. Weight in a distant band can pull a mark far out, and the centre too.", "Densities of states are of both spins, and are converged to about 5%, except beside narrow peaks and in dips. Those at the Fermi level are averaged over about 0.1 eV, so beside a steep edge they take in its tail.", "The rest of the states lies in shells that aren't named, such as most elements' outer s, or in no orbital, as between the atoms. Most metals' empty p shells aren't projected on, so their neighbours' counts and shares take in part of that weight.", "The d shell of Y is wide enough to take in part of the neighbours' states, so its weight in the filled states and at the Fermi level can be too high."], "values": {"filled_shells": {"Y 4d": {"electrons_per_atom": 1.6, "centre_eV": -3.73, "lower_mark_eV": -5.7, "upper_mark_eV": -0.6}, "N 2p": {"electrons_per_atom": 4.2, "centre_eV": -3.78, "lower_mark_eV": -4.8, "upper_mark_eV": -3.2}, "S 3p": {"electrons_per_atom": 4.7, "centre_eV": -4.98, "lower_mark_eV": -6.2, "upper_mark_eV": -3.4}}, "states_at_the_fermi_level_per_eV_per_atom": 0.18, "mean_states_per_eV_per_atom_in_ranges_from_the_fermi_level": {"−1.5 to 0 eV": 0.11, "−0.3 to 0 eV": 0.17, "0 to 0.3 eV": 0.21, "0 to 1.5 eV": 0.32}, "shares_at_the_fermi_level_percent": {"Y 4d": 87, "N 2p": 6, "S 3p": 4, "the rest": 3}, "states_at_the_fermi_level_per_eV_per_atom_of_its_element": {"Y 4d": 0.31, "N 2p": 0.033, "S 3p": 0.038}}, "structure": {"cell": {"a": 3.566, "c": 9.085}, "sites": [["Y", "1a", 0, 0, 0], ["Y", "2d", "1/3", "2/3", 0.2949], ["N", "2d", "1/3", "2/3", 0.8402], ["S", "1b", 0, 0, 0.5]], "relaxed_in": "r²SCAN", "starting_structure": "a calculated one from the Open Quantum Materials Database"}, "ground_state": {"method": "r²SCAN", "program": "our DFT code", "energy_above_hull_meV_per_atom": 0, "magnetic_order": "none"}, "notes_on_the_results": {"notes": ["Within 1.5 eV of the Fermi level the density of states, per eV and atom and averaged over about 0.1 eV, is highest (0.42) at +0.95 eV. Unaveraged, it is under 0.002, as in a gap or a very light band, from about −2.44 to −1.39 eV."]}, "run_times": {"this_property": ["Our DFT code, r²SCAN single point with density of states (6 atoms, 576 k-points, 3,528-point k-mesh for the density of states): 11 s on 16 vCPUs (AMD EPYC)."]}}